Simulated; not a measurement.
{"formula": "Sc4RuTe", "space_group": "P2_1/m", "property": "optical response and colour of a metal", "method": {"name": "r²SCAN", "program": "dft", "known_error": "In our tests on 21 metals, its reflectance near 633 nm missed the measured one by 4 percentage points in the median, but by 19 to 28 in copper, TiN and AuAl₂, and in an earlier test by 38 in VN."}, "notes": ["The spectrum is that of independent particles, without local fields or spin–orbit coupling. The free electrons' damping isn't calculated, but taken as 0.1 eV. The transitions between bands are smeared by 0.1 eV, and their lifetimes, which would smooth peaks and dips, are left out.", "A reflectance is a flat surface's at normal incidence, and the colour is that of its mirror reflection in daylight. They and ε are means over polarisations. The film is free-standing and has that mean ε, and the sunlight is AM1.5G. The sphere is far smaller than the wavelength, and a value for a range is a mean over photon energy. The dip is the lowest clear local minimum from 390 to 750 nm, and its place is only rough.", "The lowest plasmon is taken as the first energy at which ε₁ rises through zero with an ε₂ under 2, or under 5 if that zero is sharp. The strongest peak of energy loss can lie far higher. Over 8 eV ε₁ often grazes zero, so the plasmon can be many eV wide, and another zero could have counted. Its energy hasn't been tested against measurement."], "structure": {"cell": {"a": 5.688, "b": 5.935, "c": 8.306, "beta": 109.02}, "sites": [["Sc", "2e", 0.1527, 0.25, 0.0581], ["Sc", "2e", 0.722, 0.25, 0.685], ["Sc", "4f", 0.2621, 0.5018, 0.7567], ["Ru", "2e", 0.6167, 0.25, 0.9618], ["Te", "2e", 0.2206, 0.25, 0.4275]], "relaxed_in": "r²SCAN", "starting_structure": "a calculated one from the Alexandria database"}, "values": {"unscreened_plasma_energy_of_free_electrons_eV": 1.64, "least_unscreened_plasma_energy_over_polarisations_eV": 1.39, "polarisation_of_plasmon_and_onset": "in the direction in which the crystal conducts best", "lowest_plasmon_eV": 14.81, "interband_onset_eV": null, "reflectance_percent": {"450 nm": 45, "550 nm": 45, "633 nm": 46, "650 nm": 46}, "permittivity_at_633_nm": {"ε1": 4.1, "ε2": 15}, "dip_in_reflectance": {"wavelength_nm": 500, "reflectance_percent": 42}, "interband_ε2": {"0.5 eV": 60, "0.75 eV": 40, "1 eV": 30, "1.25 eV": 24, "1.5 eV": 20, "2 eV": 16, "3 eV": 15, "5 eV": 7.9}, "colour_CIELAB": {"L*": 73, "a*": 3, "b*": 0, "C*": 3}, "sunlight_absorbed_by_an_opaque_piece_percent": 49, "daylight_through_a_10_nm_film_percent": 31, "width_of_hyperbolic_range_eV": 0.0, "absorption_of_a_small_sphere_in_water_um2_per_um3": {"400 to 700 nm": 15, "700 to 1350 nm": 6.3}, "mean_interband_ε2_from_800_to_2500_nm": 32}, "ground_state": {"method": "r²SCAN", "program": "dft", "energy_above_hull_meV_per_atom": 100, "magnetic_order": "none"}, "notes_on_the_results": {"notes": ["The free electrons' plasma energy is 1.64 eV (1.9 perpendicular to the bc plane, 1.6 along b and 1.4 along c). The plasmon is given for light polarised in the direction in which the crystal conducts best. That polarisation's ε₁ first rises through zero at 1.71 eV, but with an ε₂ of 14 that is too damped to count as a plasmon. The lowest zero that is sharp, or has little loss, is the plasmon at 14.81 eV.", "Up to 8 eV, the mean ε₂ of the transitions between bands has a local peak of 15 at 3.0 eV. For light polarised in the direction in which the crystal conducts best, the ε₂ of the transitions between bands is already over 1 at 0.3 eV, the lowest energy that is looked at, so no onset is given. A clear window, in which it stays under 1 just above the plasmon, is looked for only where the plasmon lies under 5 eV.", "At 633 nm, depending on the polarisation, the reflectance runs from 43 to 50%, a contrast of 7 points.", "The absorption of a small sphere of it in water has no strong, clear peak between 0.5 and 5 eV, but rises to 67 μm² per μm³ by 5 eV. The sphere's plasmon needs ε₁ near −3.5 and a small ε₂.", "From 0.3 eV, the lowest energy that is looked at, to 1.78 eV, ε₁ is negative for one polarisation and positive for another, and that is the widest of several such stretches. But to count as hyperbolic it has to be larger in size than ε₂ in both, and no such range is 0.05 eV wide. Within that stretch it comes nearest at 1.12 eV, where ε is −10 + 28i at 8° from a and 8.9 + 22i nearly perpendicular to the ab plane."]}, "run_times": {"this_property": ["r²SCAN single point with independent-particle optics (12 atoms, 240 k-points, 60-point k-mesh for the optics, 202 bands, k·p interpolation between the k-points): 31 s on 16 vCPUs (AMD EPYC)."]}}